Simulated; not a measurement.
{"series": "Permittivity and gap: anatase TiO₂ with n times 1 Be for Ti and 2 F for O, in the lowest arrangement found, stress-free", "what_changes": "the share", "about": "These values are gathered from the members' own records, and the series may have further members that aren't given here. A pair of members is compared in the methods that have both. The methods disagree on it if two put it in opposite orders, each by more than any stated margin, and it's otherwise too close to tell if one is within that margin. Signs are counted likewise. A percentage is null where the mean size is within the margin. Agreement between methods doesn't show that they're right.", "quantities": [{"quantity": "1000 over the mean static permittivity", "methods_and_checks": [{"for": ["n = 0"], "about": "DFT in VASP at 0 K, in small ordered cells, from structures that the learned potential PET-MAD proposed. Each functional has its own relaxations. A ferroelectric cell's permittivity is that of one frozen domain. So a dopant or strain that makes it more polar can lower it here, and yet raise it at room temperature, by bringing the Curie point nearer. No such permittivity has a check against measurements. Of the checks against measurements that bear on such cells, r²SCAN+rVV10 passed 1 and missed 2, as the members' records say."}, {"for": ["n = 1 in 16 formula units, Ti₁₅BeO₃₀F₂", "n = 1 in 8 formula units, Ti₇BeO₁₄F₂"], "about": "DFT in VASP at 0 K, in small ordered cells, from structures that the learned potential PET-MAD proposed. Each functional has its own relaxations. A ferroelectric cell's permittivity is that of one frozen domain. So a dopant or strain that makes it more polar can lower it here, and yet raise it at room temperature, by bringing the Curie point nearer. No such permittivity has a check against measurements. Of the checks against measurements that bear on such cells, r²SCAN+rVV10 passed 1 and missed 3, as the members' records say. It missed the check of changes with doping and alloying. A doped cell is one arrangement in one shape of cell, either of which can decide the sign of a change."}], "members": [{"member": "n = 0", "r²SCAN+rVV10": 21.0, "PBEsol": 19.3, "LDA": 22.4}, {"member": "n = 1 in 16 formula units, Ti₁₅BeO₃₀F₂", "note": "By formal charges, its ions' shifts give a polarisation in µC/cm² of 4.7 in r²SCAN+rVV10, 4.5 in PBEsol and 4 in the LDA. Its own record lists a doubt.", "r²SCAN+rVV10": 23.2, "PBEsol": 21.4, "LDA": 25.0}, {"member": "n = 1 in 8 formula units, Ti₇BeO₁₄F₂", "note": "By formal charges, its ions' shifts give a polarisation in µC/cm² of 17.5 in r²SCAN+rVV10, 17.5 in PBEsol and 17.1 in the LDA. Its own record lists a doubt.", "r²SCAN+rVV10": 27.7, "PBEsol": 25.4, "LDA": 29.6}], "agreement": {"margin": 0.4, "all methods": {"on_each_member's_sign": {"agree": 3, "disagree": 0}, "on_each_pair's_order": {"agree": 3, "disagree": 0}}, "PBEsol against r²SCAN+rVV10": {"on_each_member's_sign": {"agree": 3, "disagree": 0}, "on_each_pair's_order": {"agree": 3, "disagree": 0}, "mean_difference": -1.93, "mean_absolute_difference_as_percent_of_the_mean_size": 8.1, "mean_absolute_difference_in_changes_between_members_as_percent_of_their_mean_size": 9.0}, "LDA against r²SCAN+rVV10": {"on_each_member's_sign": {"agree": 3, "disagree": 0}, "on_each_pair's_order": {"agree": 3, "disagree": 0}, "mean_difference": 1.7, "mean_absolute_difference_as_percent_of_the_mean_size": 7.1, "mean_absolute_difference_in_changes_between_members_as_percent_of_their_mean_size": 7.5}}}, {"quantity": "the permittivity between fields of ±1 MV/cm along the most polarisable axis", "methods_and_checks": [{"for": ["n = 0"], "about": "DFT in VASP at 0 K, in small ordered cells, from structures that the learned potential PET-MAD proposed. Each functional has its own relaxations. Of the checks against measurements that bear on such cells, r²SCAN+rVV10 passed none and missed 1, as the members' records say."}, {"for": ["n = 1 in 16 formula units, Ti₁₅BeO₃₀F₂", "n = 1 in 8 formula units, Ti₇BeO₁₄F₂"], "about": "DFT in VASP at 0 K, in small ordered cells, from structures that the learned potential PET-MAD proposed. Each functional has its own relaxations. Of the checks against measurements that bear on such cells, r²SCAN+rVV10 passed none and missed 1, as the members' records say. A doped cell is one arrangement in one shape of cell, either of which can decide the sign of a change."}], "members": [{"member": "n = 0", "r²SCAN+rVV10": 57.3, "PBEsol": 62.6, "LDA": 53.1}, {"member": "n = 1 in 16 formula units, Ti₁₅BeO₃₀F₂", "note": "Its own record lists a doubt.", "r²SCAN+rVV10": 54.8, "PBEsol": 59.8, "LDA": 49.2}, {"member": "n = 1 in 8 formula units, Ti₇BeO₁₄F₂", "note": "Its own record lists a doubt.", "r²SCAN+rVV10": 48.7, "PBEsol": 52.5, "LDA": 42.9}], "agreement": {"margin": 1.6, "all methods": {"on_each_member's_sign": {"agree": 3, "disagree": 0}, "on_each_pair's_order": {"agree": 3, "disagree": 0}}, "PBEsol against r²SCAN+rVV10": {"on_each_member's_sign": {"agree": 3, "disagree": 0}, "on_each_pair's_order": {"agree": 3, "disagree": 0}, "mean_difference": 4.7, "mean_absolute_difference_as_percent_of_the_mean_size": 8.8, "mean_absolute_difference_in_changes_between_members_as_percent_of_their_mean_size": 17.4}, "LDA against r²SCAN+rVV10": {"on_each_member's_sign": {"agree": 3, "disagree": 0}, "on_each_pair's_order": {"agree": 3, "disagree": 0}, "mean_difference": -5.2, "mean_absolute_difference_as_percent_of_the_mean_size": 9.7, "mean_absolute_difference_in_changes_between_members_as_percent_of_their_mean_size": 18.6}}}, {"quantity": "the gap, in eV", "methods_and_checks": [{"for": ["n = 0"], "about": "DFT in VASP at 0 K, in small ordered cells, from structures that the learned potential PET-MAD proposed. Each functional has its own relaxations, but for the hybrids and any G₀W₀, which are on the r²SCAN+rVV10 structures. Of the checks against measurements that bear on such cells, HSE06 passed 1 and missed none, as the members' records say."}, {"for": ["n = 1 in 16 formula units, Ti₁₅BeO₃₀F₂", "n = 1 in 8 formula units, Ti₇BeO₁₄F₂"], "about": "DFT in VASP at 0 K, in small ordered cells, from structures that the learned potential PET-MAD proposed. Each functional has its own relaxations, but for the hybrids and any G₀W₀, which are on the r²SCAN+rVV10 structures. Of the checks against measurements that bear on such cells, HSE06 passed 1 and missed none, as the members' records say. A doped cell is one arrangement in one shape of cell, either of which can decide the sign of a change."}], "members": [{"member": "n = 0", "r²SCAN+rVV10": 2.55, "PBEsol": 2.14, "LDA": 2.11, "HSE06": 3.69, "dielectric-dependent hybrid": 3.5, "G₀W₀": 3.91}, {"member": "n = 1 in 16 formula units, Ti₁₅BeO₃₀F₂", "note": "Its own record lists a doubt.", "r²SCAN+rVV10": 2.54, "PBEsol": 2.15, "LDA": 2.12, "HSE06": 3.68, "dielectric-dependent hybrid": 3.6}, {"member": "n = 1 in 8 formula units, Ti₇BeO₁₄F₂", "note": "Its own record lists a doubt.", "r²SCAN+rVV10": 2.63, "PBEsol": 2.21, "LDA": 2.18, "HSE06": 3.8, "dielectric-dependent hybrid": 3.85}], "agreement": {"margin": 0.02, "all methods": {"on_each_member's_sign": {"agree": 3, "disagree": 0}, "on_each_pair's_order": {"agree": 2, "disagree": 0, "too_close_to_tell": 1}}, "PBEsol against r²SCAN+rVV10": {"on_each_member's_sign": {"agree": 3, "disagree": 0}, "on_each_pair's_order": {"agree": 2, "disagree": 0, "too_close_to_tell": 1}, "mean_difference": -0.407, "mean_absolute_difference_as_percent_of_the_mean_size": 15.8, "mean_absolute_difference_in_changes_between_members_as_percent_of_their_mean_size": 33.3}, "LDA against r²SCAN+rVV10": {"on_each_member's_sign": {"agree": 3, "disagree": 0}, "on_each_pair's_order": {"agree": 2, "disagree": 0, "too_close_to_tell": 1}, "mean_difference": -0.437, "mean_absolute_difference_as_percent_of_the_mean_size": 17.0, "mean_absolute_difference_in_changes_between_members_as_percent_of_their_mean_size": 33.3}, "HSE06 against r²SCAN+rVV10": {"on_each_member's_sign": {"agree": 3, "disagree": 0}, "on_each_pair's_order": {"agree": 2, "disagree": 0, "too_close_to_tell": 1}, "mean_difference": 1.15, "mean_absolute_difference_as_percent_of_the_mean_size": 44.7, "mean_absolute_difference_in_changes_between_members_as_percent_of_their_mean_size": 33.3}, "dielectric-dependent hybrid against r²SCAN+rVV10": {"on_each_member's_sign": {"agree": 3, "disagree": 0}, "on_each_pair's_order": {"agree": 2, "disagree": 0, "too_close_to_tell": 1}, "mean_difference": 1.08, "mean_absolute_difference_as_percent_of_the_mean_size": 41.8, "mean_absolute_difference_in_changes_between_members_as_percent_of_their_mean_size": 300.0}}}]}